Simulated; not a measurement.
{"formula": "Bi6Cr2O15", "space_group": "Ccc2", "property": "vacancy", "of": {"defect": "Bi vacancy", "site": ["Bi", "8d", 0.1817, 0.4326, 1], "charge": 0}, "method": {"name": "r²SCAN supercell, relaxed in a fixed cell", "program": "dft", "known_error": "In 25 pure metals the vacancy's energy was 0.3 eV from the measured one on average and up to 1.1 eV off, and five vacancies other than O's in compounds with a gap were 0.2 to 1.1 eV too low; no alloy or metallic compound was checked, and of magnetic compounds only two oxides, whose O vacancies were 0.3 and 0.9 eV too high."}, "notes": ["It is in a supercell of 92 atoms that repeats every 11.8 Å.", "In the compound the chemical potential of Bi is at most its element's, and wherever it is lower, the vacancy costs less by as much.", "Only the neutral defect was calculated, though in a crystal with a gap a charged one may cost less.", "An element's sites are numbered in the order in which the structure lists them.", "The values leave out spin–orbit coupling."], "structure": {"cell": {"a": 12.466, "b": 19.912, "c": 5.921}, "sites": [["Bi", "8d", 0.0993, 0.2015, -0.0005], ["Bi", "8d", 0.1081, 0.0642, 0.3989], ["Bi", "8d", 0.1817, 0.4326, 1], ["Cr", "8d", 0.131, 0.3378, 0.5285], ["O", "4a", 0, 0, 0.2231], ["O", "8d", 0.0104, 0.1568, 0.2768], ["O", "8d", 0.0493, 0.275, 0.5871], ["O", "8d", 0.0679, 0.4088, 0.5349], ["O", "8d", 0.1555, 0.097, 0.0517], ["O", "8d", 0.1867, 0.3279, 0.2794], ["O", "8d", 0.2245, 0.3408, 0.7301], ["O", "8d", 0.2478, 0.4982, 0.2642]], "relaxed_in": "r²SCAN", "starting_structure": "a calculated one from the Materials Project"}, "values": {"formation_energy_with_its_atom_put_in_its_element_eV": 5.77, "the_same_with_no_atom_moved_eV": 9.05, "element_as": "rhombohedral Bi (space group R-3m)", "change_of_net_moment_muB": 1.0}, "ground_state": {"method": "r²SCAN", "program": "dft", "energy_above_hull_meV_per_atom": 0, "magnetic_order": "none"}, "notes_on_the_results": {"notes": ["Of the sites that DFT relaxed, the cheapest is Bi3.", "Relaxing moves the nearest atoms: 4 O by between 0.29 Å inwards and 0.66 Å outwards. That counts only the distance from the site, and the whole move is up to 1.35 Å. The distances that shorten by 0.4 Å or more, to under 3.6 Å, are 1 O–O from 2.87 to 1.30 Å, 1 Bi–O from 3.20 to 2.53 Å, 1 Bi–O from 3.50 to 2.70 Å, 1 Bi–O from 3.42 to 2.93 Å, 1 Bi–O from 3.56 to 3.12 Å, 1 Bi–O from 4.15 to 3.23 Å and 16 more, which may include new bonds. Further out, 2 O move by 1.0 to 1.1 Å.", "The crystal's gap in r²SCAN is 2.53 eV, and the vacancy leaves 1.0 electrons in it, about 0.4 eV above the valence band, and 1.0 electrons in it, about 0.7 eV above the valence band, and 1.0 empty states in it, about 2.1 eV above the valence band. Further filled levels lie up to about 0.2 eV above the valence band.", "A learned potential (PET-OMat) gave DFT its first guesses. It also pushed the atoms around this vacancy to look for other minima, and the lowest that it reached in that way led DFT to the form that counts. Such a search can miss a still lower one. 24 further starting structures for DFT had a new bond between two of the vacancy's anions, or one anion moved into the empty site. Those gave no clearly lower form. Also relaxed: Bi1 from a pushed guess, 0.21 eV higher (its largest move is O's 1.58 Å, its shortest new contact is O–O at 1.30 Å and its highest filled level lies about 0.7 eV above the valence band); Bi1 from a starting structure with an anion in the empty site, 0.41 eV higher (its largest move is O's 2.37 Å, its shortest new contact is O–O at 1.30 Å and its highest filled level lies about 1.3 eV above the valence band); Bi2 from a pushed guess, 0.65 eV higher (its largest move is O's 1.62 Å, its shortest new contact is O–O at 1.30 Å and its highest filled level lies about 0.4 eV above the valence band); Bi3 from a starting structure with bonded anions, 0.66 eV higher; Bi1 from a starting structure with bonded anions, 0.71 eV higher; Bi2 from a starting structure with bonded anions, 0.71 eV higher; Bi3 from a starting structure with an anion in the empty site, 0.85 eV higher; Bi2 from a starting structure with an anion in the empty site, 0.90 eV higher; Bi2 from a starting structure with bonded anions, 0.94 eV higher; Bi2 from a starting structure with bonded anions, 1.01 eV higher; Bi1 from a starting structure with bonded anions, 1.01 eV higher; Bi3 from a starting structure with bonded anions, 1.05 eV higher; and 9 more.", "The remaining notes are on the crystal's structure and ground state.", "Without spin–orbit coupling, a wide gap in r²SCAN of an oxide of Bi is typically within about 10% of the measured edge of absorption."]}, "run_times": {"this_property": ["The learned potential PET-OMat, relaxations of a supercell with a vacancy (91 atoms, 3 defect positions): 6.7 min on 16 vCPUs (AMD EPYC).", "r²SCAN relaxation in a fixed cell, 61 runs (9 k-points): from 53 s (92 atoms, 9 steps) to 13 min (91 atoms, spin-polarised, 19 steps) on 16 vCPUs, summing to 5.5 h.", "r²SCAN single point, 65 runs: from 37 s (46 atoms, 32 k-points) to 5.7 min (91 atoms, 9 k-points, spin-polarised) on 16 vCPUs, summing to 2.2 h.", "r²SCAN single point (46 atoms, 18 k-points): 82 s on 4 vCPUs (Intel Xeon).", "Together these used 125 vCPU-hours.", "Its runs, timed or not, include those on the perfect crystal, but not any shared ones behind its element's energy."]}}